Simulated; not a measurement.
{"formula": "CoV2O6", "space_group": "P2_1/c", "property": "orbital make-up of the electronic states", "method": {"name": "r²SCAN+U (U = 2.3 eV on Co and 1 eV on V), with Löwdin's projections of the states", "program": "our DFT code", "known_error": "In our tests on eleven compounds of Cr to Ni, VASP's U, which acts on other orbitals than our DFT code's, gave the d states 1 to 9 points more of the valence edge, in one made the lowest empty state another band's, and moved the d states' centre up by up to 0.4 eV and the anion's p down by up to 0.6 in the five where those were compared, while another choice of orbitals often changes a share by 10 to 60% of itself."}, "notes": ["Our DFT code projects the states on free atoms' orbitals, made orthogonal by Löwdin's method, and our own script averages over energy, so counts and shares are approximate.", "A shell's centre is the mean energy of the middle 80% of its filled states, over all its element's atoms, and its marks are the means around their 10% and 90% points. Its count includes its share of the bonds, so a formally empty shell has one too.", "What a shell has below the lowest energy that is counted, as in the 2s bands of N, O and F, is left out, so its count can be short.", "Energies are from the valence-band top, and states are counted down to −12 eV. A shell may have gaps between its marks, so its centre is a mean and needn't be a level. Weight in a distant band can pull a mark far out, and the centre too.", "The U lowers the filled states of the shell that it acts on and raises the empty ones, so these figures depend on its size.", "The shares of the highest filled and the lowest empty state are means over any states that are degenerate with them. Those within 0.3 eV can differ, since a flatter band nearby can outweigh that state.", "The rest of the states lies in shells that aren't named, such as most elements' outer s, or in no orbital, as between the atoms. Most metals' empty p shells aren't projected on, so their neighbours' counts and shares take in part of that weight.", "The remaining notes are on the crystal's structure and ground state.", "In our tests on oxides, the gap in r²SCAN with a U missed measured ones by 0.5 eV on average, and was about as often too wide as too narrow.", "r²SCAN+U can choose the wrong magnetic order, or give one to a crystal that really has none."], "caution": "The crystal's structure or ground state is in some doubt; see the notes after the results.", "values": {"filled_shells": {"Co 3d": {"electrons_per_atom": 7.1, "centre_eV": -2.49, "lower_mark_eV": -5.3, "upper_mark_eV": -0.2}, "V 3d": {"electrons_per_atom": 2.8, "centre_eV": -3.98, "lower_mark_eV": -5.7, "upper_mark_eV": -1.5}, "O 2p": {"electrons_per_atom": 4.8, "centre_eV": -3.24, "lower_mark_eV": -5.5, "upper_mark_eV": -1.0}}, "shares_within_0.3_eV_of_the_valence_band_top_percent": {"Co 3d": 49, "O 2p": 44, "V 3d": 5, "the rest": 2}, "shares_within_0.3_eV_of_the_conduction_band_bottom_percent": {"V 3d": 76, "O 2p": 18, "Co 3d": 3, "the rest": 3}, "shares_of_the_highest_filled_state_percent": {"O 2p": 57, "Co 3d": 37, "V 3d": 4, "the rest": 2}, "shares_of_the_lowest_empty_state_percent": {"V 3d": 79, "O 2p": 13, "Co 3d": 6, "the rest": 2}}, "structure": {"cell": {"a": 4.639, "b": 4.624, "c": 9.756, "beta": 117.61}, "sites": [["Co", "2a", 0, 0, 0], ["V", "4e", 0.3319, 0.0746, 0.3307], ["O", "4e", 0.0093, 0.7135, 0.3172], ["O", "4e", 0.3203, 0.1959, 0.496], ["O", "4e", 0.3776, 0.7037, 0.6784]], "relaxed_in": "r²SCAN+U (U = 2.3 eV on Co and 1 eV on V)", "starting_structure": "a guess, made by putting other elements into another crystal's structure, and relaxing or resizing it with learned potentials"}, "ground_state": {"method": "r²SCAN+U", "program": "our DFT code", "energy_above_hull_meV_per_atom": 32, "magnetic_order": "antiferromagnetic"}, "notes_on_the_results": {"notes": ["The remaining notes are on the crystal's structure and ground state.", "The crystal lies 32 meV per atom above another structure of this formula, one from the Materials Project in space group C2/m.", "Another structure of this formula, a measured one (COD 2002873) in space group P-1, lies 29 meV per atom below the crystal.", "The electrons with a U may settle in several states, and this is the lowest that a search found in this cell."]}, "run_times": {"this_property": ["Our DFT code, r²SCAN+U single point with density of states (36 atoms, 54 k-points, 588-point k-mesh for the density of states, spin-polarised): 7.3 min on 16 vCPUs (AMD EPYC)."]}}